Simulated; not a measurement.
{"formula": "LaY3O6", "space_group": "Ia-3", "property": "effective masses", "method": {"name": "r²SCAN without spin–orbit coupling or phonons, as the bare bands' conductivity masses, averaged over each edge's carriers at 300 K", "program": "The DFT code and BoltzTraP2 26.3.1", "known_error": "We have no test on bands as narrow as its holes', whose masses depend strongly on the functional, and whose real carriers often hop as small polarons, while in our tests the electrons' masses of 12 semiconductors were 8% off HSE06's."}, "notes": ["The distance to the next band is the least at one k-point, among the states within 0.1 eV of the edge.", "Coordinates of k are in the reciprocal axes of the conventional cell.", "The remaining notes are on the crystal's structure and ground state.", "The gap in r²SCAN is typically 20 to 30% too narrow, by our tests."], "caution": "Some of these results are doubtful; see the notes after them.", "structure": {"cell": {"a": 10.801}, "sites": [["La", "8a", 0, 0, 0], ["Y", "24d", 0.2787, 0, 0.25], ["O", "48e", 0.1046, 0.1466, 0.6312]], "relaxed_in": "r²SCAN", "starting_structure": "an ordered model of a disordered alloy, made by putting other elements into a structure from the Materials Project or the Crystallography Open Database and relaxing it with the learned potential PET-OMat"}, "values": {"electron_mass_mₑ": 0.59, "electron_density_of_states_mass_mₑ": 0.57, "effective_density_of_conduction_states_at_300_K_per_cm3": 1.1e+19, "conduction_bottom_at": "Γ", "distance_to_the_next_conduction_band_eV": 0.12, "hole_mass_mₑ": 3.3, "hole_density_of_states_mass_mₑ": 9.0, "effective_density_of_valence_states_at_300_K_per_cm3": 6.8e+20, "valence_top_at": "near k = (0.67, 0, 0)", "distance_to_the_next_valence_band_eV": 0.0}, "ground_state": {"method": "r²SCAN", "program": "dft", "energy_above_hull_meV_per_atom": 26, "magnetic_order": "none"}, "notes_on_the_results": {"notes": ["A check of the slopes at some points suggests that the interpolation makes the holes about 8% too heavy."]}, "run_times": {"this_property": ["r²SCAN single point with band energies, 5 runs (40 atoms, 3×3×3 k-mesh): from 11 s (bands at 11 k-points) to 1.7 min (bands at 320 k-points) on 16 vCPUs (AMD EPYC), summing to 4.8 min.", "r²SCAN single point with band energies (40 atoms, 3×3×3 k-mesh, bands at 1 k-point): 14 s on 4 vCPUs (AMD EPYC).", "BoltzTraP2, band interpolation and Boltzmann transport (40 atoms, 19 bands, 280 irreducible k-points): 6 s on 4 vCPUs (Intel Xeon).", "Together these used 78 vCPU-minutes."]}}